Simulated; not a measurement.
{"formula": "Er3Cu4Sn4", "space_group": "Immm", "property": "orbital make-up of the electronic states", "method": {"name": "r²SCAN, with Löwdin's projections of the states", "program": "our DFT code", "known_error": "In our tests on 61 crystals, our DFT code and VASP agreed within 0.05 eV on a centre and 1 point on a share nine times in ten, but another choice of orbitals often changes a share by 10 to 60% of itself, and typically moves a centre by 0.1 eV, or by 0.3 for an early metal's d and 0.7 for a metal's p."}, "notes": ["Our DFT code projects the states on free atoms' orbitals, made orthogonal by Löwdin's method, and our own script averages over energy, so counts and shares are approximate.", "A shell's centre is the mean energy of the middle 80% of its filled states, over all its element's atoms, and its marks are the means around their 10% and 90% points. Its count includes its share of the bonds, so a formally empty shell has one too.", "Energies are from the Fermi level, and states are counted down to −12 eV, or −17 for Er 5d, Sn 5s and Sn 5p. A shell may have gaps between its marks, so its centre is a mean and needn't be a level. Weight in a distant band can pull a mark far out, and the centre too.", "Densities of states are of both spins, and are converged to about 5%, except beside narrow peaks and in dips. Those at the Fermi level are averaged over about 0.1 eV, so beside a steep edge they take in its tail.", "The rest of the states lies in shells that aren't named, such as most elements' outer s, or in no orbital, as between the atoms. Most metals' empty p shells aren't projected on, so their neighbours' counts and shares take in part of that weight.", "The d shell of Er is wide enough to take in part of the neighbours' states, so its weight in the filled states and at the Fermi level can be too high.", "These states are calculated without spin–orbit coupling, which would split Sn 5p.", "The remaining notes are on the crystal's structure and ground state.", "Er is calculated as trivalent, with its 4f electrons held in the core, so their moment and levels are left out. Its PAW file is pslibrary's, regenerated with an added f projector that was set by agreement with VASP.", "r²SCAN puts grey tin, the reference for Sn, about 0.1 eV per atom too far below white tin, the metal (against the real difference in Mehl et al., arXiv:2010.07168). So a metal's formation energy can be about 0.1 eV too high for each Sn atom, as our fit to measured intermetallics also finds, with a wide scatter. That changes its energy above the hull only where elemental Sn is a competing phase.", "The ground state's values with spin–orbit coupling are our DFT code's without it, plus the changes that VASP finds in r²SCAN, since our DFT code can't add it with our PAW files that hold 4f electrons in the core."], "structure": {"cell": {"a": 4.412, "b": 6.894, "c": 14.533}, "sites": [["Er", "2a", 0, 0, 0], ["Er", "4j", 0.5, 0, 0.3686], ["Cu", "8l", 0, 0.3119, 0.3288], ["Sn", "4h", 0, 0.2032, 0.5], ["Sn", "4i", 0, 0, 0.2162]], "relaxed_in": "r²SCAN", "starting_structure": "a calculated one from the Materials Project"}, "values": {"filled_shells": {"Er 5d": {"electrons_per_atom": 2.2, "centre_eV": -2.49, "lower_mark_eV": -7.1, "upper_mark_eV": -0.5}, "Cu 3d": {"electrons_per_atom": 9.7, "centre_eV": -3.26, "lower_mark_eV": -4.0, "upper_mark_eV": -2.3}, "Sn 5s": {"electrons_per_atom": 1.4, "centre_eV": -8.01, "lower_mark_eV": -9.6, "upper_mark_eV": -3.6}, "Sn 5p": {"electrons_per_atom": 3.2, "centre_eV": -2.89, "lower_mark_eV": -5.6, "upper_mark_eV": -0.9}}, "states_at_the_fermi_level_per_eV_per_atom": 0.19, "mean_states_per_eV_per_atom_in_ranges_from_the_fermi_level": {"−1.5 to 0 eV": 0.51, "−0.3 to 0 eV": 0.25, "0 to 0.3 eV": 0.16, "0 to 1.5 eV": 0.27}, "shares_at_the_fermi_level_percent": {"Er 5d": 48, "Sn 5p": 30, "Cu 3d": 12, "Sn 5s": 2, "the rest": 8}, "states_at_the_fermi_level_per_eV_per_atom_of_its_element": {"Er 5d": 0.34, "Cu 3d": 0.062, "Sn 5s": 0.011, "Sn 5p": 0.16}}, "ground_state": {"method": "r²SCAN", "program": "our DFT code", "energy_above_hull_meV_per_atom": 18, "magnetic_order_without_4f_moments": "none"}, "notes_on_the_results": {"notes": ["Within 1.5 eV of the Fermi level the density of states, per eV and atom and averaged over about 0.1 eV, is highest (0.86) at −1.35 eV. Within 1.5 eV of the Fermi level it is lowest (0.15) at +0.15 eV."]}, "run_times": {"this_property": ["Our DFT code, r²SCAN single point with density of states (11 atoms, 9×9×9 k-mesh, 16×16×16 k-mesh for the density of states): 94 s on 16 vCPUs (AMD EPYC)."]}}